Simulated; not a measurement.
{"formula": "Sr2Ag2F7", "space_group": "C2/m", "property": "refractive index and optical absorption", "method": {"name": "r²SCAN by independent particles, moved to HSE06's gap, without excitons, local fields, phonons or spin–orbit coupling", "program": "dft", "known_error": "We have no test on magnets, and in our tests on 54 other crystals with direct gaps over 1.2 eV, it missed the refractive index measured below the gap by 3% on average."}, "notes": ["In a magnet one shift for all transitions is crude, and those within an ion's own shell, which colour many such crystals, are missing.", "The onsets share the error of HSE06's gap. We have no test on such magnets, and in our tests on 44 magnetic insulators of 3d metals HSE06 missed the measured gap by 0.7 eV on average.", "The remaining notes are on the crystal's structure and ground state.", "r²SCAN can choose the wrong magnetic order, or give one to a crystal that really has none."], "caution": "The crystal's structure or ground state is in some doubt; see the notes after the results.", "structure": {"cell": {"a": 7.189, "b": 11.133, "c": 5.803, "beta": 101.85}, "sites": [["Ag", "4i", 0.2517, 0, 0.372], ["Sr", "4g", 0, 0.3177, 0], ["F", "2c", 0, 0, 0.5], ["F", "4i", 0.4647, 0, 0.7518], ["F", "8j", 0.2343, 0.1836, 0.2026]], "relaxed_in": "r²SCAN", "starting_structure": "a calculated one from the Alexandria database"}, "values": {"refractive_index_at_long_wavelengths": 1.87, "electronic_permittivity": 3.79, "refractive_index_at_589_nm": 1.15, "refractive_index_at_589_nm_by_polarisation": {"at 27° from a": 0.34, "at 40° from c": 1.5, "at 9° from b": 1.63}, "birefringence_at_long_wavelengths": 1.18, "birefringence_at_589_nm": 1.285, "abbe_number": null, "onset_of_direct_absorption_at_1_per_μm_eV": 1.36, "onset_above_band_gap_eV": 0.0, "onset_of_direct_absorption_at_10_per_μm_eV": 1.36, "direct_absorption_at_589_nm_per_μm": 11, "efficiency_of_an_ideal_solar_cell_0.5_μm_thick_by_direct_absorption_percent": 19.3}, "ground_state": {"method": "r²SCAN", "program": "dft", "energy_above_hull_meV_per_atom": 161, "magnetic_order": "antiferromagnetic"}, "notes_on_the_results": {"notes": ["Every transition is moved up by 0.58 eV, which makes the least direct gap 1.36 eV, as in HSE06. That is also its band gap.", "The transition across r²SCAN's least direct gap is weak: its Kane energy 2|p|²/m is 0.18 eV, as a mean over polarisations. No transition at that point up to 3.0 eV higher has a mean Kane energy of 1 eV. But absorption is strong just above that gap, so the transition across the least direct gap doesn't describe the edge.", "Some polarisation reaches 1 per μm at 1.36 eV, and each has done so by 1.54 eV. But they don't all reach it at once until 4.24 eV.", "Up to 8 eV, the mean ε₂, smoothed by 0.1 eV, has peaks of 12 at 1.5 eV, 0.64 at 2.2 eV and 0.54 at 5.2 eV.", "Light of 589 nm lies above the direct gap, so the index there is the real part of a complex one, which we haven't tested and which can change fast with the wavelength. The mean index doesn't rise from 656 nm to 486, where it is 1.00 and 0.98, so it has no Abbe number.", "The mean indices, the absorption, its onsets and the efficiency are from n and k averaged over the three principal polarisations, whose permittivities are the eigenvalues of the complex tensor. The electronic permittivity is the mean of those eigenvalues in the static limit, and so needn't be the mean index squared. At 589 nm the three polarisations have indices of 0.36, 1.45 and 1.63, and coefficients 4πk/λ of 27, 4.7 and 1.3 per μm. The principal polarisations aren't all linear here, so their indices differ from those of linear ones, which give the birefringence. The onsets that are given for single polarisations are for linear ones, which needn't be these. Where the polarisations differ much, a real film or powder can be far from their mean, depending on its grains' size and orientation. Strong transitions at lower photon energies push at least one polarisation's ε₁ near or below zero there. Local fields and those transitions' lifetimes would move and weaken that resonance, so the values at this wavelength are only rough.", "Sunlight (AM1.5G) offers 34.5 mA/cm² above the band gap of 1.36 eV, of which a film 500 nm thick on a mirror, with no reflection at its front, absorbs 20.0. With only the radiative loss of a perfect absorber with that gap, a film's efficiency would be 19.3%.", "At photon energies where a polarisation has a negative ε₁ and an ε₂ under 0.05, it reflects light and hardly absorbs it, so its k counts as zero in the absorption, the onsets and the efficiency. That holds for a uniform film, and for these smeared lines, which have no far tails. Lines with tails could absorb much of that light, and so could a film of very fine grains, unless all three ε₁ are negative. Counting that k would raise the efficiency from 19.3 to 30.5%. Part of the solar current comes from photon energies at which a polarisation has a negative ε₁, and a flat face would reflect over 90% of its light. Leaving those k out would lower the efficiency from 19.3 to 15.1%.", "The remaining notes are on the crystal's structure and ground state.", "Where a spin is spread over several atoms, as here, the gap in r²SCAN was typically about half of HSE06's in our tests."]}, "run_times": {"this_property": ["HSE06 single point with band energies (22 atoms, 18 k-points, bands at 8 k-points, spin-polarised): 62 s on 16 vCPUs (AMD EPYC).", "r²SCAN single point with independent-particle optics (22 atoms, 96 k-points, 214 bands, k·p interpolation between the k-points, spin-polarised): 1.9 min on 16 vCPUs (AMD EPYC).", "r²SCAN single point with independent-particle optics (22 atoms, 96 k-points, 1 k-point for the optics, 52 empty bands, spin-polarised): 34 s on 16 vCPUs (AMD EPYC).", "Together these used 57 vCPU-minutes."]}}